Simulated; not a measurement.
{"formula": "LaIr6Si4", "space_group": "P-6m2", "property": "electric field gradients and quadrupole couplings", "method": {"name": "r²SCAN", "program": "dft", "known_error": "These runs use's own PAW data, which differ from the ground state's."}, "notes": ["The gradients are for atoms at rest. Vzz is the tensor's principal value of largest size. A coupling is the size of eQVzz/h, for the isotope's tabulated quadrupole moment Q (Stone, IAEA, INDC(NDS)-0833, 2021). A site's number counts its element's sites in the structure's order.", "Spin–orbit coupling is left out, which can move the gradients at and beside Ir. In our tests it moved some heavy elements' by next to nothing, and Bi's in Bi₂Se₃ by over half."], "caution": "Some of these results are doubtful; see the notes after them.", "structure": {"cell": {"a": 7.019, "c": 3.868}, "sites": [["La", "1a", 0, 0, 0], ["Ir", "3j", 0.5325, 0.4675, 0], ["Ir", "3k", 0.2001, 0.7999, 0.5], ["Si", "1c", "1/3", "2/3", 0], ["Si", "3k", 0.8001, 0.1999, 0.5]], "relaxed_in": "r²SCAN", "starting_structure": "a calculated one from the Alexandria database"}, "values": {"sites": {"La": {"Vzz_1e21_V_per_m2": -9.14, "asymmetry": 0.0, "isotope": "139La", "quadrupole_coupling_size_MHz": 45.5, "highest_NQR_line_MHz": 9.75}, "Ir1": {"Vzz_1e21_V_per_m2": 12.4, "asymmetry": 0.06, "Vzz_axis": "at right angles to c", "isotope": "191Ir", "quadrupole_coupling_size_MHz": 244, "highest_NQR_line_MHz": 122}, "Ir2": {"Vzz_1e21_V_per_m2": 9.45, "asymmetry": 0.25, "Vzz_axis": "along c", "isotope": "191Ir", "quadrupole_coupling_size_MHz": 187, "highest_NQR_line_MHz": 94.2}, "Si1": {"Vzz_1e21_V_per_m2": 0.91, "asymmetry": 0.0}, "Si2": {"Vzz_1e21_V_per_m2": 2.66, "asymmetry": 0.55}}}, "ground_state": {"method": "r²SCAN", "program": "dft", "energy_above_hull_meV_per_atom": 0, "magnetic_order": "none"}, "notes_on_the_results": {"notes": ["By Löwdin's projections in the DFT code, Ir1's d orbitals hold 8.06 electrons, and dxy + dx²−y² − (dxz + dyz)/2 − dz² is +0.04, with z along the axis of Vzz; Ir2's d orbitals hold 8.09 electrons, and dxy + dx²−y² − (dxz + dyz)/2 − dz² is −0.06, with z along the axis of Vzz. These counts move charge from anions to cations, so they compare only between sites with like neighbours, and to about 0.03 electron. A positive imbalance makes Vzz more positive, but uneven p orbitals, which aren't counted, often outweigh it.", "The gradient at Ir1 and Ir2 is less sure than the known error says.", "At La, Si1 and Si2, a coarser mesh of k-points may change the gradient by up to a quarter, or by 0.04 × 10²¹ V/m² where it is small."]}, "run_times": {"this_property": ["r²SCAN single point with electric field gradients (11 atoms, 1,377 k-points): 1.9 min on 4 vCPUs (Intel Xeon).", "r²SCAN single point with electric field gradients on a coarser k-mesh as a check (11 atoms, 637 k-points): 63 s on 4 vCPUs (Intel Xeon).", "r²SCAN single point (11 atoms, 637 k-points): 28 s on 4 vCPUs (AMD EPYC).", "Together these used 13 vCPU-minutes."]}}